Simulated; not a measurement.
{"formula": "Re2Al", "space_group": "I4/mmm", "property": "relaxed structure and ground state", "method": {"name": "PBE+D3", "program": "dft", "in_general": "The crystal is relaxed with density functional theory in a plane-wave PAW code, using PBE+D3, with spin. That is PBE, a GGA functional, with the D3(BJ) correction for dispersion forces. DFT starts from a learned potential's guess (PET-MAD or PET-OMat) where that lies near the starting structure, and from the starting structure too where the guess goes far. A few collinear magnetic orders are tried wherever a moment survives, and the relaxation keeps the starting symmetry unless such an order lowers it. All this is at 0 K, for perfectly ordered crystals, without zero-point energy, spin–orbit coupling or a Hubbard U."}, "structure": {"cell": {"a": 2.977, "c": 9.546}, "sites": [["Re", "4e", 0, 0, 0.3317], ["Al", "2a", 0, 0, 0]], "relaxed_in": "PBE+D3", "starting_structure": "a calculated one from the Materials Project", "before_relaxation": {"space_group": "I4/mmm", "cell": {"a": 2.994, "c": 9.54}, "sites": [["Re", "4e", 0, 0, 0.331], ["Al", "2a", 0, 0, 0]]}}, "values": {"volume_Å3_per_atom": 14.1, "density_g_per_cm3": 15.68, "formation_energy_eV_per_atom": -0.268, "band_gap_eV": 0.0, "magnetic_order": "none"}, "notes_on_the_results": {"notes": ["Relaxed Re₂Al: space group I4/mmm, 3 atoms in the primitive cell, 14.10 Å³ per atom, 15.68 g/cm³", "Neighbours: Re has 9 Re (4 at 2.62, 4 at 2.98 and 1 at 3.21 Å) and 4 Al at 2.65 Å [1 more Al at 3.17 Å]. Al has 8 Re at 2.65 Å and 4 Al at 2.98 Å.", "Formation energy: −0.268 eV per atom, from hcp Re (space group P6_3/mmc) and fcc Al (space group Fm-3m).", "Magnetism: no moments. No lower state came from starting with parallel spins.", "Band gap (PBE+D3): none, so it is a metal. The density of states at the Fermi level, averaged over about 0.1 eV, is 0.46 per eV per atom."]}, "run_times": {"this_calculation": ["PBE+D3 single point, 4 runs (3 atoms): from 4 s (243 k-points, spin-polarised) to 6 s (800 k-points, spin-polarised, light settings) on 4 vCPUs (Intel Xeon), summing to 19 s.", "PBE+D3 relaxation, 2 runs (3 atoms): 6 s (972 k-points, 6 steps) and 20 s (6,561 k-points, 4 steps) on 4 vCPUs (Intel Xeon).", "PBE+D3 single point with band energies (3 atoms, 1,125 k-points, bands at 544 k-points): 7 s on 4 vCPUs (Intel Xeon).", "s-dftd3, D3 dispersion energies at several volumes (3 atoms): 1 s on 4 vCPUs (Intel Xeon).", "Together these used 3.5 vCPU-minutes."]}}